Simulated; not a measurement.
{"formula": "Rb3Ag2Cl5", "space_group": "Immm", "property": "Bader charges", "method": {"name": "r²SCAN+rVV10, with Bader's analysis of the density", "program": "our DFT code", "known_error": "In our tests on over 100 crystals, our DFT code's and VASP's mean charges of an element differed by 0.01 e in the median, and by about 0.3 e at most, in perchlorates, where our DFT code's match a calculation with all the electrons."}, "notes": ["Sites are numbered by element in the order of the structure's list, and are given only where an element's atoms differ by 0.05 e or more.", "A Bader charge is not an oxidation state: in a salt it's usually smaller, and in an alloy it also counts how the atoms share the space.", "Our own script averages the atoms' charges, and gives any maximum of the density on a bond between two like atoms of a non-metal or metalloid to those atoms.", "The remaining notes are on the crystal's structure and ground state.", "r²SCAN+rVV10 puts Cu's and Ag's filled d levels too high, so such a compound's gap is typically 1 to 2 eV too narrow, and can close."], "structure": {"cell": {"a": 3.97, "b": 5.485, "c": 24.874}, "sites": [["Rb", "2a", 0, 0, 0], ["Rb", "4j", 0.5, 0, 0.3869], ["Ag", "4j", 0.5, 0, 0.2101], ["Cl", "2c", 0.5, 0.5, 0], ["Cl", "4i", 0, 0, 0.2819], ["Cl", "4j", 0.5, 0, 0.1077]], "relaxed_in": "r²SCAN+rVV10", "starting_structure": "a calculated one, made by putting other elements into a structure from the Materials Project or the Crystallography Open Database and relaxing it with the learned potential PET-OMat"}, "values": {"mean_charges_e": {"Rb": 0.85, "Ag": 0.58, "Cl": -0.74}, "charges_of_unlike_sites_e": {"Cl1": -0.85, "Cl2": -0.67, "Cl3": -0.77}, "mean_basin_volumes_Å3": {"Rb": 26.4, "Ag": 21.5, "Cl": 29.7}}, "ground_state": {"method": "r²SCAN+rVV10", "program": "our DFT code", "energy_above_hull_meV_per_atom": 10, "magnetic_order": "none"}, "run_times": {"this_property": ["Our DFT code, r²SCAN+rVV10 single point with Bader charges (10 atoms, 160 k-points): 57 s on 4 vCPUs (Intel Xeon)."]}}